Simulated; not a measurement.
{"formula": "C18H13NO2", "space_group": "P-1", "property": "Bader charges", "method": {"name": "r²SCAN+rVV10, with Bader's analysis of the density", "program": "our DFT code", "known_error": "In our tests on over 100 crystals, our DFT code's and VASP's mean charges of an element differed by 0.01 e in the median, and by about 0.3 e at most, in perchlorates, where our DFT code's match a calculation with all the electrons."}, "notes": ["Sites are numbered by element in the order of the structure's list, and are given only where an element's atoms differ by 0.05 e or more.", "A Bader charge is not an oxidation state: in a salt it's usually smaller, and in an alloy it also counts how the atoms share the space.", "Our own script averages the atoms' charges, and gives any maximum of the density on a bond between two like atoms of a non-metal or metalloid to those atoms."], "caution": "The crystal's structure or ground state is in some doubt; see the notes after the results.", "structure": {"cell": {"a": 7.051, "b": 9.127, "c": 10.404, "alpha": 80.62, "beta": 83.78, "gamma": 73.32}, "sites": [["C", "2i", -0.0124, 0.0948, 0.3335], ["C", "2i", 0.0913, 0.6771, 0.5613], ["C", "2i", 0.0999, 0.2794, 0.481], ["C", "2i", 0.1475, 0.7683, 0.6371], ["C", "2i", 0.1431, 0.6915, 0.1947], ["C", "2i", 0.1719, 0.8171, 0.1037], ["C", "2i", 0.1749, 0.5474, 0.1576], ["C", "2i", 0.179, 0.0507, 0.3758], ["C", "2i", 0.2318, 0.8031, 0.9742], ["C", "2i", 0.2355, 0.1443, 0.4488], ["C", "2i", 0.238, 0.5282, 0.0271], ["C", "2i", 0.2678, 0.6573, 0.9366], ["C", "2i", 0.2871, 0.4025, 0.9553], ["C", "2i", 0.2937, 0.2357, 0.9735], ["C", "2i", 0.3478, 0.7123, 0.6935], ["C", "2i", 0.3442, 0.4572, 0.8284], ["C", "2i", 0.3658, 0.1951, 0.8365], ["C", "2i", 0.3999, 0.3395, 0.7453], ["H", "2i", 0.0608, 0.9794, 0.7197], ["H", "2i", 0.0982, 0.7091, 0.2952], ["H", "2i", 0.1447, 0.3495, 0.54], ["H", "2i", 0.1475, 0.9286, 0.1358], ["H", "2i", 0.1531, 0.4505, 0.2275], ["H", "2i", 0.1484, 0.2146, 0.0009], ["H", "2i", 0.1997, 0.5736, 0.5349], ["H", "2i", 0.2554, 0.9007, 0.9067], ["H", "2i", 0.2832, 0.943, 0.3545], ["H", "2i", 0.3832, 0.1117, 0.484], ["H", "2i", 0.399, 0.808, 0.7134], ["H", "2i", 0.3958, 0.1624, 0.0454], ["H", "2i", 0.4583, 0.6461, 0.6277], ["O", "2i", 0.3939, 0.0717, 0.7994], ["O", "2i", 0.4601, 0.3389, 0.6307], ["N", "2i", 0.3361, 0.6105, 0.8169]], "relaxed_in": "r²SCAN+rVV10", "starting_structure": "a measured one from the Crystallography Open Database"}, "values": {"mean_charges_e": {"C": 0.15, "H": 0.07, "O": -1.18, "N": -1.31}, "charges_of_unlike_sites_e": {"C1": -0.05, "C2": -0.06, "C3": -0.06, "C4": -0.02, "C5": -0.04, "C6": -0.06, "C7": -0.03, "C8": -0.04, "C9": -0.03, "C10": -0.04, "C11": 0.0, "C12": 0.4, "C13": -0.02, "C14": -0.02, "C15": 0.35, "C16": 0.4, "C17": 1.04, "C18": 1.03, "H1": 0.04, "H2": 0.07, "H3": 0.05, "H4": 0.05, "H5": 0.08, "H6": 0.08, "H7": 0.07, "H8": 0.11, "H9": 0.08, "H10": 0.06, "H11": 0.07, "H12": 0.08, "H13": 0.09}, "mean_basin_volumes_Å3": {"C": 10.0, "H": 6.5, "O": 19.1, "N": 11.2}}, "ground_state": {"method": "r²SCAN+rVV10", "program": "our DFT code", "energy_above_hull_meV_per_atom": 215, "magnetic_order": "none"}, "notes_on_the_results": {"notes": ["The remaining notes are on the crystal's structure and ground state.", "In our tests on crystals of molecules, so narrow a gap in r²SCAN+rVV10 was typically 25 to 40% narrower than HSE06's, which may itself be too narrow."]}, "run_times": {"this_property": ["Our DFT code, r²SCAN+rVV10 single point with Bader charges (68 atoms, 72 k-points): 84 s on 16 vCPUs (Intel Xeon)."]}}